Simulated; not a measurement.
{"formula": "Pd12Au3Sn", "space_group": "P4/mmm", "property": "orbital make-up of the electronic states", "method": {"name": "r²SCAN, with Löwdin's projections of the states", "program": "our DFT code", "known_error": "In our tests on 61 crystals, our DFT code and VASP agreed within 0.05 eV on a centre and 1 point on a share nine times in ten, but another choice of orbitals often changes a share by 10 to 60% of itself, and typically moves a centre by 0.1 eV, or by 0.3 for an early metal's d and 0.7 for a metal's p."}, "notes": ["Our DFT code projects the states on free atoms' orbitals, made orthogonal by Löwdin's method, and our own script averages over energy, so counts and shares are approximate.", "A shell's centre is the mean energy of the middle 80% of its filled states, over all its element's atoms, and its marks are the means around their 10% and 90% points. Its count includes its share of the bonds, so a formally empty shell has one too.", "Energies are from the Fermi level, and states are counted down to −12 eV, or −17 for Sn 5s and Sn 5p. A shell may have gaps between its marks, so its centre is a mean and needn't be a level. Weight in a distant band can pull a mark far out, and the centre too.", "Densities of states are of both spins, and are converged to about 5%, except beside narrow peaks and in dips. Those at the Fermi level are averaged over about 0.1 eV, so beside a steep edge they take in its tail.", "The rest of the states lies in shells that aren't named, such as most elements' outer s, or in no orbital, as between the atoms. Most metals' empty p shells aren't projected on, so their neighbours' counts and shares take in part of that weight.", "These states are calculated without spin–orbit coupling, which would split Au 5d and Sn 5p."], "structure": {"cell": {"a": 3.999, "c": 15.654}, "sites": [["Pd", "1a", 0, 0, 0], ["Pd", "1b", 0, 0, 0.5], ["Pd", "2g", 0, 0, 0.2493], ["Pd", "4i", 0, 0.5, 0.1247], ["Pd", "4i", 0, 0.5, 0.376], ["Au", "1c", 0.5, 0.5, 0], ["Au", "2h", 0.5, 0.5, 0.2498], ["Sn", "1d", 0.5, 0.5, 0.5]], "relaxed_in": "r²SCAN", "starting_structure": "a calculated one from the Alexandria database"}, "values": {"filled_shells": {"Pd 4d": {"electrons_per_atom": 9.3, "centre_eV": -2.36, "lower_mark_eV": -4.7, "upper_mark_eV": -0.5}, "Au 5d": {"electrons_per_atom": 9.7, "centre_eV": -3.99, "lower_mark_eV": -5.3, "upper_mark_eV": -1.2}, "Sn 5s": {"electrons_per_atom": 1.3, "centre_eV": -8.17, "lower_mark_eV": -9.6, "upper_mark_eV": -2.0}, "Sn 5p": {"electrons_per_atom": 2.4, "centre_eV": -4.28, "lower_mark_eV": -5.9, "upper_mark_eV": -1.5}}, "states_at_the_fermi_level_per_eV_per_atom": 0.94, "mean_states_per_eV_per_atom_in_ranges_from_the_fermi_level": {"−1.5 to 0 eV": 1.74, "−0.3 to 0 eV": 1.33, "0 to 0.3 eV": 0.7, "0 to 1.5 eV": 0.35}, "shares_at_the_fermi_level_percent": {"Pd 4d": 85, "Au 5d": 3, "Sn 5p": 2, "Sn 5s": 1, "the rest": 9}, "states_at_the_fermi_level_per_eV_per_atom_of_its_element": {"Pd 4d": 1.06, "Au 5d": 0.17, "Sn 5s": 0.12, "Sn 5p": 0.25}}, "ground_state": {"method": "r²SCAN", "program": "our DFT code", "energy_above_hull_meV_per_atom": 12, "magnetic_order": "none"}, "notes_on_the_results": {"notes": ["Within 1.5 eV of the Fermi level the density of states, per eV and atom and averaged over about 0.1 eV, is highest (2.08) at −1.40 eV. Within 1.5 eV of the Fermi level it is lowest (0.20) at +0.50 eV."]}, "run_times": {"this_property": ["Our DFT code, r²SCAN single point with density of states (16 atoms, 243 k-points, 1,445-point k-mesh for the density of states): 63 s on 16 vCPUs (Intel Xeon)."]}}